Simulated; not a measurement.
{"formula": "K2Mn(SO4)F3", "space_group": "P2_1/c", "property": "magnetic ground state among collinear orders", "method": {"name": "r²SCAN+U (U = 1.7 eV on Mn)", "program": "dft", "known_error": "On oxides and halides with a U in our tests, it told rightly whether a magnet has a net moment or is an antiferromagnet in 158 of 184, missed measured ordered moments by 0.3 μB on average, and gave an order to 10 of 11 that really have none. Its competing phases and elements may have used any of our builds. Put on one zero, their energies agreed within 0.13 meV per atom in nine of ten, but about one magnetic run in fifty ended in another state."}, "notes": ["The moments are spins alone, and a site's is that within a sphere whose radius is about 0.4 of its atom's shortest bond.", "A label such as Mn1 counts that element's sites, in the structure's order.", "In our tests on oxides, the gap in r²SCAN with a U missed measured ones by 0.5 eV on average, and was about as often too wide as too narrow."], "caution": "Some of these results are doubtful; see the notes after them.", "values": {"magnetic_order": "ferrimagnetic", "kind_of_order_is_decided_in_this_method": true, "net_moment_μB_per_formula_unit": 0.0, "site_moments_μB": {"Mn1": 3.24, "Mn2": -3.28}, "list_of_orders": [{"order": "the ground state's order (spins opposed in all of the Mn1–Mn2 pairs at 3.62 Å, none of the Mn1–Mn1 pairs at 6.85 Å and none of the Mn2–Mn2 pairs at 6.85 Å)", "energy_meV_per_magnetic_atom": -7.1}, {"order": "spins opposed in all of the Mn1–Mn2 pairs at 3.62 Å, half of the Mn1–Mn1 pairs at 6.85 Å and half of the Mn2–Mn2 pairs at 6.85 Å", "energy_meV_per_magnetic_atom": -7.1}, {"order": "spins opposed in all of the Mn1–Mn2 pairs at 3.62 Å, all of the Mn1–Mn1 pairs at 6.85 Å and all of the Mn2–Mn2 pairs at 6.85 Å", "energy_meV_per_magnetic_atom": -7.1}, {"order": "parallel spins", "energy_meV_per_magnetic_atom": 0}]}, "structure": {"cell": {"a": 7.238, "b": 10.766, "c": 8.488, "beta": 92.47}, "sites": [["K", "4e", 0.1892, 0.1913, 0.3285], ["K", "4e", 0.3053, 0.6914, 0.8264], ["Mn", "2a", 0, 0, 0], ["Mn", "2b", 0.5, 0, 0], ["S", "4e", 0.2505, 0.0009, 0.6871], ["O", "4e", 0.1099, 0.063, 0.7836], ["O", "4e", 0.1673, 0.6, 0.0939], ["O", "4e", 0.3423, 0.0942, 0.5935], ["O", "4e", 0.3926, 0.5605, 0.3004], ["F", "4e", 0.0276, 0.6629, 0.4462], ["F", "4e", 0.2388, 0.4984, 0.6109], ["F", "4e", 0.4769, 0.1629, 0.938]], "relaxed_in": "r²SCAN+U (U = 1.7 eV on Mn)", "starting_structure": "a calculated one from the Materials Project"}, "ground_state": {"method": "r²SCAN+U", "program": "dft", "energy_above_hull_meV_per_atom": 0}, "notes_on_the_results": {"notes": ["By their coarse meshes of k-points, the list's energies can be several meV off.", "Its opposed Mn moments are equal, as in an antiferromagnet, and it counts as ferrimagnetic only because no symmetry relates their sites. Spins are opposed in all of the Mn1–Mn2 pairs at 3.62 Å.", "This is the lowest state found from 13 collinear starts. The list's distances and energies, per Mn, are from rougher runs with fewer k-points, on the structure relaxed from parallel spins. With the full k-points, and relaxed only where that promised a gain, this state lies 7.1 meV per Mn below parallel spins. Relaxing this order promised next to no gain, so its structure is the one to which the parallel start relaxed. The list leaves out further states, from −3.5 up.", "The electrons with a U may settle in several states, and this is the lowest that a search found in this cell."]}}